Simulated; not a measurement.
{"formula": "Na8Cu5O10", "space_group": "Cm", "property": "band gap", "method": {"name": "HSE06, without phonons or spin–orbit coupling", "program": "dft", "known_error": "In our tests on nine magnetic oxides of copper, HSE06's gap was always wider than the measured one, by 1.4 eV on average."}, "notes": ["Whether the gap is direct is judged in the zone of the magnetic cell, which is twice as large as the crystal's primitive cell and folds its bands.", "HSE06 can hold up moments and open a false gap in a compound of more than divalent copper that is really a metal.", "The remaining notes are on the crystal's structure and ground state.", "r²SCAN can choose the wrong magnetic order, or give one to a crystal that really has none."], "structure": {"cell": {"a": 8.219, "b": 13.892, "c": 5.648, "beta": 111.67}, "sites": [["Na", "2a", 0, 0, 0], ["Na", "2a", 0.4305, 0, 0.9373], ["Na", "4b", 0.1119, 0.1337, 0.6834], ["Na", "4b", 0.1728, 0.3881, 0.7212], ["Na", "4b", 0.4386, 0.2195, 0.94], ["Cu", "2a", 0.323, 0, 0.364], ["Cu", "4b", 0.2912, 0.4006, 0.304], ["Cu", "4b", 0.2991, 0.1989, 0.3342], ["O", "2a", 0.7342, 0, 0.0511], ["O", "2a", 0.8732, 0, 0.56], ["O", "4b", 0.2361, 0.29, 0.08], ["O", "4b", 0.263, 0.0996, 0.1064], ["O", "4b", 0.3391, 0.2994, 0.5553], ["O", "4b", 0.3648, 0.108, 0.5936]], "relaxed_in": "r²SCAN", "starting_structure": "a calculated one from the Materials Project"}, "values": {"band_gap_eV": 1.77, "gap_type": "indirect", "least_direct_gap_eV": 1.84, "sizes_of_the_largest_moments_within_atomic_spheres_μB": {"Cu": 0.69, "O": 0.16}}, "ground_state": {"method": "r²SCAN", "program": "dft", "energy_above_hull_meV_per_atom": 0, "band_gap_eV": 0.34, "magnetic_order": "antiferromagnetic"}, "run_times": {"this_property": ["HSE06 single point with band energies (46 atoms, 12 k-points, bands at 5 k-points, spin-polarised): 2.9 min on 32 vCPUs (AMD EPYC)."]}}